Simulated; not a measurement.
{"formula": "SrPt4As6", "space_group": "C2/c", "property": "Seebeck coefficient against doping and temperature", "of": {"carriers": "electrons"}, "method": {"name": "Boltzmann equation at a constant relaxation time, on HSE06's bands with spin–orbit coupling, as our own script fitted them to its levels and r²SCAN's", "program": "The DFT code and BoltzTraP2 26.3.1", "known_error": "In our tests on 16 doped crystals with gaps under 1 eV in r²SCAN, it missed 66 measured coefficients by 20 μV/K in the median, and nine in ten by under 70. Our checks add no k-points between the lines that a note describes, so a value can occasionally be off by several times what they show, above all where many bands cross near an edge, as in a supercell."}, "notes": ["The undoped values hang on the gap, and the coefficient above all on the assumption that electrons and holes have the same relaxation time. At 300 K they hold only for a perfect crystal, since a real one's defects can outnumber so few carriers.", "Each mass is that of one parabolic band with as many electrons and the same conductivity or Seebeck coefficient. Those are of the electrons alone, and count the undoped crystal's own among them.", "The values without an axis are for grains of all orientations side by side. In so low a symmetry the axes are the conductivity's principal ones, which are found anew at each doping and temperature.", "While one sign of carrier conducts, the coefficient depends on how the relaxation time changes with energy, and not on its length. The second set of values has scattering in proportion to the density of states, which in doped crystals missed measurements by more, nearly always falling short, and sometimes had the wrong sign.", "The highest power factor is sought among the dopings of 10¹⁷ to 10²¹ per cm³ that give the coefficient the carriers' own sign, and leave the Fermi level within 0.5 eV of the gap.", "Doping only moves the Fermi level in the static crystal's bands, which is crude at 10²¹ per cm³. Phonon drag and polarons are left out, and whether the crystal can be so doped or so heated isn't calculated."], "caution": "The crystal's structure or ground state is in some doubt; see the notes after the results.", "values": {"net_doping_per_cm3": [1e+18, 1e+19, 1e+20, 1e+21], "seebeck_coefficient_microvolt_per_K": {"300 K": [-405, -216, -73, -25], "600 K": [-401, -304, -131, -43], "900 K": [-113, -284, -177, -57]}, "seebeck_coefficient_with_scattering_by_density_of_states_microvolt_per_K": {"300 K": [-354, -168, -45, 14], "600 K": [-405, -252, -86, 22], "900 K": [-260, -271, -118, 18]}, "seebeck_coefficient_by_axis_microvolt_per_K": {"best conducting": {"300 K": [-400, -211, -69, -26], "600 K": [-448, -298, -126, -44], "900 K": [-262, -315, -172, -58]}, "second": {"300 K": [null, null, -72, -28], "600 K": [-364, -303, -129, -49], "900 K": [-21, -252, -173, -65]}, "third": {"300 K": [null, null, -84, -21], "600 K": [-335, -322, -147, -35], "900 K": [13, -254, -195, -47]}}, "conductivity_over_relaxation_time_1e18_per_ohm_m_s": {"300 K": [null, 0.96, 8.6, 55], "600 K": [0.11, 0.89, 8.3, 52], "900 K": [0.55, 0.99, 7.7, 48]}, "conductivity_over_relaxation_time_by_axis_1e18_per_ohm_m_s": {"best conducting": {"300 K": [0.16, 1.6, 13, 78], "600 K": [0.17, 1.4, 13, 75], "900 K": [0.69, 1.5, 12, 69]}, "second": {"300 K": [null, null, 7.4, 44], "600 K": [0.095, 0.76, 7.0, 41], "900 K": [0.53, 0.86, 6.4, 38]}, "third": {"300 K": [null, null, 5.1, 44], "600 K": [0.064, 0.5, 5.1, 41], "900 K": [0.42, 0.64, 5.0, 37]}}, "undoped_seebeck_coefficient_microvolt_per_K": {"300 K": null, "600 K": null, "900 K": -68}, "undoped_seebeck_coefficient_with_scattering_by_density_of_states_microvolt_per_K": {"300 K": null, "600 K": -301, "900 K": -246}, "undoped_seebeck_coefficient_by_axis_microvolt_per_K": {"best conducting": {"300 K": -562, "600 K": -315, "900 K": -236}, "second": {"300 K": null, "600 K": null, "900 K": 29}, "third": {"300 K": null, "600 K": null, "900 K": 65}}, "undoped_conductivity_over_relaxation_time_1e18_per_ohm_m_s": {"300 K": 0.00016, "600 K": 0.057, "900 K": 0.53}, "undoped_conductivity_over_relaxation_time_by_axis_1e18_per_ohm_m_s": {"best conducting": {"300 K": 0.0002, "600 K": 0.068, "900 K": 0.64}, "second": {"300 K": 0.00016, "600 K": 0.057, "900 K": 0.52}, "third": {"300 K": null, "600 K": 0.045, "900 K": 0.42}}, "undoped_carriers_of_each_sign_per_cm3": {"300 K": 940000000000000.0, "600 K": 3.8e+17, "900 K": 4e+18}, "fermi_level_above_the_conduction_band_bottom_eV": {"300 K": [-0.06, 0.01, 0.14, 0.49], "600 K": [-0.17, -0.05, 0.12, 0.48], "900 K": [-0.19, -0.12, 0.09, 0.46]}, "conductivity_mass_in_electron_masses": {"300 K": [null, 0.29, 0.33, 0.51], "600 K": [0.31, 0.32, 0.34, 0.54], "900 K": [0.34, 0.34, 0.37, 0.59]}, "seebeck_mass_in_electron_masses": {"300 K": [0.5, 0.51, 0.54, 0.83], "600 K": [0.53, 0.53, 0.55, 0.72], "900 K": [0.55, 0.55, 0.57, 0.65]}, "highest_power_factor_over_relaxation_time_1e10_W_per_m_K2_s": {"300 K": null, "600 K": 14, "900 K": 25}, "doping_at_that_power_factor_per_cm3": {"300 K": null, "600 K": 9e+19, "900 K": 2e+20}, "seebeck_coefficient_at_that_power_factor_microvolt_per_K": {"300 K": null, "600 K": -136, "900 K": -137}, "gap_of_these_bands_eV": 0.49}, "structure": {"cell": {"a": 8.641, "b": 8.371, "c": 12.042, "beta": 90.9}, "sites": [["Sr", "4e", 0, 0.0941, 0.25], ["Pt", "4a", 0, 0, 0], ["Pt", "4b", 0, 0.5, 0], ["Pt", "8f", 0.2158, 0.2099, 0.7503], ["As", "8f", 0.1157, 0.4809, 0.6918], ["As", "8f", 0.1313, 0.2462, 0.9454], ["As", "8f", 0.2484, 0.3709, 0.4436]], "relaxed_in": "r²SCAN", "starting_structure": "a calculated one from the Materials Project"}, "ground_state": {"method": "r²SCAN", "program": "dft", "energy_above_hull_meV_per_atom": 0, "magnetic_order": "none"}, "notes_on_the_results": {"notes": ["The bands are r²SCAN's, corrected by a fit to HSE06's own levels at 35 k-points. Near the edges the fit misses a point that is left out of it by about 8 meV, on average.", "The bands have a gap of 0.49 eV, against a gap of 0.33 eV in r²SCAN with spin–orbit coupling. HSE06 was made self-consistent on a thin k-mesh, which can widen a narrow gap by about 0.05 eV.", "The sums count the calculated bands' states within 1.2 eV of the band edges, with BoltzTraP2's limit on the Fermi function's argument (fd._FD_XMAX) set to 60. For the second set, our script finds the mean squared velocity at each energy in bins of 0.005 meV, on up to eight randomly shifted k-meshes.", "BoltzTraP2 interpolated the bands from 3,809 k-points that symmetry leaves distinct, and misses further points near the edges by about 1 meV. The crystal's lattice planes lie up to 12.0 Å apart, so each k-point near a band edge was put on a line of 16 across the zone, at right angles to those planes. As a check, the sums were repeated with lines of half as many, and with a Fourier series that is smoother from one line to the next, each time with other random shifts. That changes the given tables of Seebeck coefficients and conductivities by 5% or less, with a coefficient's size taken as at least 86 μV/K and at most 500. Any that it changes by over 5%, or doesn't give, is null, as is an axis's coefficient wherever its conductivity is. So is any mass or power factor that rests on one, or itself changes by over 10%, or whose best doping isn't settled.", "The undoped crystal's own electrons and holes change the coefficient by 10 μV/K or more up to 10¹⁸ per cm³ at 600 K and up to 10¹⁹ at 900 K, and the second set's often at heavier doping and lower temperature too. Those values hang on the gap, and on giving electrons and holes the same relaxation time.", "The remaining notes are on the crystal's structure and ground state.", "The ground state's band edges weren't searched for again with spin–orbit coupling, so its gap with that may be too wide.", "In r²SCAN, a gap as narrow as this crystal's is often half the real one, or less."]}, "run_times": {"this_property": ["r²SCAN+SOC single point with band energies, 16 runs (22 atoms, 48 k-points): from 27 s (bands at 5 k-points) to 3.0 min (bands at 43 k-points) on 16 vCPUs, summing to 19 min.", "Gaussian-process model of a hybrid's correction to the bands, 3 runs: 2 s each on 4 vCPUs (AMD EPYC), summing to 6 s.", "HSE06+SOC single point with band energies, 5 runs (22 atoms, 8 k-points, bands at 6 k-points, light settings): 2.9 to 5.9 min each on 32 vCPUs (Intel Xeon), summing to 18 min.", "r²SCAN+SOC single point with band energies, 70 runs (22 atoms, 48 k-points): from 79 s to 7.2 min (both of those: bands at 48 k-points) on 16 vCPUs (Intel Xeon), summing to 3.4 h.", "BoltzTraP2, band interpolation and Boltzmann transport (22 atoms, 12 bands, 3,809 irreducible k-points): 2.8 min on 16 vCPUs (Intel Xeon).", "BoltzTraP2, band interpolation and Boltzmann transport, 2 runs (22 atoms, 12 bands): 92 s (1,909 irreducible k-points) and 2.2 min (3,809 irreducible k-points) on 4 vCPUs (AMD EPYC).", "Together these used 70 vCPU-hours."]}}